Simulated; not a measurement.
{"formula": "NiAsO2", "space_group": "P2/c", "property": "magnetic ground state among collinear orders", "method": {"name": "r²SCAN", "program": "dft", "known_error": "On oxides and halides that come out as metals without a U in our tests, it told rightly whether a magnet has a net moment or is an antiferromagnet in 25 of 44, and gave moments to 32 of 38 that have no magnetic order. Its competing phases and elements may have used any of our builds. Put on one zero, their energies agreed within 0.13 meV per atom in nine of ten, but about one magnetic run in fifty ended in another state."}, "notes": ["The moments are spins alone, and a site's is that within a sphere whose radius is about 0.4 of its atom's shortest bond.", "Plain r²SCAN's moments in the antiferromagnetic metals that we tested were about right where the measured ones are large, but 1 to 2 μB too high where those are about 2 μB or less. Plain r²SCAN also gives moments, small or large, to many metals that have no magnetic order.", "Without a U, r²SCAN can turn an insulating oxide or halide with moments into a metal."], "caution": "Some of these results are doubtful; see the notes after them.", "values": {"magnetic_order": "antiferromagnetic", "kind_of_order_is_decided_in_this_method": false, "net_moment_μB_per_formula_unit": 0.0, "site_moments_μB": {"Ni": [1.61, -1.61], "O": [0.06, -0.06]}}, "structure": {"cell": {"a": 5.667, "b": 3.229, "c": 5.295, "beta": 108.85}, "sites": [["Ni", "2e", 0, 0.2483, 0.25], ["As", "2f", 0.5, 0.4889, 0.25], ["O", "4g", 0.1941, 0.2478, 0.6483]], "relaxed_in": "r²SCAN", "starting_structure": "a calculated one from the Alexandria database"}, "ground_state": {"method": "r²SCAN", "program": "dft", "energy_above_hull_meV_per_atom": 216}, "notes_on_the_results": {"notes": ["By their coarse meshes of k-points, the list's energies can be several meV off.", "The runs in the list of orders had another structure, spin state or filling of the orbitals than the ground state, so their energies don't measure the coupling of its spins.", "The crystal's relaxation began in space group R-3m with 4 atoms in the primitive cell, and didn't keep that symmetry.", "The magnetic order is undecided, since the lowest states are too close to rank with confidence. One of them has a net moment of 2.0 μB per formula unit, and the values are for another. Spins are opposed in half of the Ni–Ni pairs at 3.10 Å and in all at 3.23 Å. The spins form (110) layers 1.4 Å apart, two up and two down.", "This is the lowest state found from 18 collinear starts. The list's distances and energies, per Ni, are from rougher runs with fewer k-points, on one structure from earlier in the search, far from the final one. With the two compared states relaxed and with the full k-points, this state lies 1.0 meV per Ni below parallel spins. The order that is lowest in the list ends 323 meV per Ni above this one. It seems to lack the change of structure that this one has. So that difference may be no coupling of the spins, and the pattern of the opposed spins is in doubt. The list leaves out further states, from +5.5 up.", "Parallel spins gain 347 meV per Ni by a distortion that changes the crystal's symmetry, to which an opposed order led, and the comparison allows for that."]}}